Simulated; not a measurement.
{"formula": "TlAuZrTe3", "space_group": "P2_1/m", "property": "Mössbauer parameters", "of": {"nucleus": "197Au"}, "method": {"name": "r²SCAN+rVV10", "program": "dft", "known_error": "Those of linear gold(I) were 11 to 38% too small, and those of square-planar gold(III) up to 1.9 mm/s off, most of all where the measured one is near zero."}, "notes": ["Spin–orbit coupling is left out, which can move the gradients at and beside Tl, Au and Te. In our tests it moved some heavy elements' by next to nothing, and Bi's in Bi₂Se₃ by over half.", "The remaining notes are on the crystal's structure and ground state.", "The ground state's two gaps alone don't show whether spin–orbit coupling has inverted the bands.", "Without spin–orbit coupling, a narrow gap in r²SCAN+rVV10 of a compound of Sb, Te, Hg or Tl can be too wide as well as too narrow.", "With spin–orbit coupling a gap in r²SCAN+rVV10 is usually too narrow, unless the bands are inverted, so it needn't be nearer the real one than the gap without."], "structure": {"cell": {"a": 8.579, "b": 4.137, "c": 10.601, "beta": 110.44}, "sites": [["Tl", "2e", 0.2305, 0.25, 0.2125], ["Au", "2e", 0.4183, 0.25, 0.8922], ["Zr", "2e", 0.7924, 0.25, 0.3233], ["Te", "2e", 0.4277, 0.25, 0.6387], ["Te", "2e", 0.7733, 0.25, 0.0508], ["Te", "2e", 0.945, 0.25, 0.6249]], "relaxed_in": "r²SCAN+rVV10", "starting_structure": "a calculated one from the Alexandria database"}, "values": {"sites": {"Au": {"isomer_shift_mm_per_s": null, "quadrupole_splitting_mm_per_s": 0.45, "Vzz_1e21_V_per_m2": 3.98, "asymmetry": 0.59, "Vzz_axis": "at 65° to its shortest bond (to Te)"}}}, "ground_state": {"method": "r²SCAN+rVV10", "program": "dft", "energy_above_hull_meV_per_atom": 0, "magnetic_order": "none"}, "notes_on_the_results": {"notes": ["The parameters are for atoms at rest. Velocities are for the γ ray of 77.3 keV. The splitting has the sign of eQVzz, for the ground level's tabulated quadrupole moment Q of +547 mb (Stone, IAEA, INDC(NDS)-0833, 2021).", "At Au the isomer shift comes out as −0.22 mm/s.", "By Löwdin's projections in the DFT code, Au's d orbitals hold 9.72 electrons, and dxy + dx²−y² − (dxz + dyz)/2 − dz² is 0.00, with z along the axis of Vzz. These counts move charge from anions to cations, so they compare only between sites with like neighbours, and to about 0.03 electron. A positive imbalance makes Vzz more positive, but uneven p orbitals, which aren't counted, often outweigh it.", "The isomer shift is against a source in Pt, from the density at the nucleus by a straight line that is fitted to the measured shifts of 12 sites. It misses those by nearly a fifth of their range, so the shift isn't given as a value."]}, "run_times": {"this_property": ["r²SCAN+rVV10 single point with electric field gradients (12 atoms, 120 k-points): 40 s on 4 vCPUs (Intel Xeon).", "r²SCAN+rVV10 single point (12 atoms, 120 k-points): 17 s on 16 vCPUs (Intel Xeon).", "Together these used 7.2 vCPU-minutes."]}}